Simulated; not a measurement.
{"formula": "Ca2ZnMoO6", "space_group": "R3", "property": "relaxed structure and formation energy", "method": {"name": "r²SCAN", "program": "dft", "known_error": "On oxides and halides in our tests, it missed measured formation enthalpies by 0.07 eV per atom and volumes by 1% on average. Its competing phases and elements may have used any of our builds. Put on one zero, their energies agreed within 0.13 meV per atom in nine of ten, but about one magnetic run in fifty ended in another state."}, "notes": ["A learned potential took the relaxation's first steps, and DFT finished it. No distortion of lower symmetry was looked for, except any that an order of spins or orbitals brings, so the crystal may be unstable against one.", "The hull is built from a list of measured and predicted phases of these elements, in the same method. Most of those were relaxed by a learned potential and then loosely by DFT, which in a few left the potential's cell as it was.", "In our tests the cohesive energies of 22 transition metals missed by 0.4 eV per atom on average, and a compound carries its elements' errors in proportion.", "A label such as Ca1 counts that element's sites, in the structure's order.", "The formation energy is relative to fcc Ca, hcp Zn, bcc Mo and O₂ molecules.", "Our list of phases has no other structure of this formula, so none was compared.", "The gap in r²SCAN is typically 20 to 30% too narrow, by our tests."], "structure": {"cell": {"a": 5.5, "c": 13.538}, "sites": [["Ca", "3a", 0, 0, 0], ["Ca", "3a", 0, 0, 0.4985], ["Zn", "3a", 0, 0, 0.7377], ["Mo", "3a", 0, 0, 0.2305], ["O", "9b", 0.0098, 0.4242, 0.9681], ["O", "9b", 0.0926, 0.7329, 0.8063]], "relaxed_in": "r²SCAN", "before_relaxation": {"source": "a calculated one from the Alexandria database", "space_group": "R3", "cell": {"a": 5.568, "c": 13.914}, "sites": [["Ca", "3a", 0, 0, 0], ["Ca", "3a", 0, 0, 0.4994], ["Zn", "3a", 0, 0, 0.736], ["Mo", "3a", 0, 0, 0.2253], ["O", "9b", 0.0097, 0.4188, 0.9617], ["O", "9b", 0.0879, 0.7264, 0.8007]]}}, "values": {"formation_energy_eV_per_atom": -2.568, "energy_above_hull_meV_per_atom": 56, "cohesive_energy_eV_per_atom": 5.4, "band_gap_eV": 2.8, "gap_is_direct": true, "least_direct_gap_eV": 2.8, "density_g_per_cm3": 4.74, "volume_Å3_per_atom": 11.82, "magnetic_order": "none", "dimensions_of_bonding": 3, "is_polar": true, "nearest_neighbours_Å": {"Mo–O": 1.87, "Zn–O": 2.01, "Ca–O": 2.3}, "neighbours": {"Ca1": "12 O (6 at 2.35 to 2.44 and 6 at 3.17 to 3.22 Å) and 1 Mo at 3.12 Å", "Ca2": "9 O (3 at 2.30, 3 at 2.50 and 3 at 3.11 Å) [3 more O at 3.25 Å]", "Zn": "6 O (3 at 2.01 and 3 at 2.19 Å) [ZnO₆ octahedron, angles 84 to 100°]", "Mo": "6 O (3 at 1.87 and 3 at 1.97 Å) [MoO₆ octahedron, angles 85 to 96°]", "O1": "1 Mo at 1.87 Å, 1 Zn at 2.19 Å and 3 Ca (1 at 2.35, 1 at 2.50 and 1 at 3.11 Å)", "O2": "1 Mo at 1.97 Å, 1 Zn at 2.01 Å (Mo–O–Zn 150°) and 4 Ca (2 at 2.30 to 2.44 and 2 at 3.17 to 3.25 Å)"}, "shortest_distances_of_other_pairs_Å": {"Ca–Zn": 3.24, "Zn–Mo": 3.84, "Ca–Ca": 3.88}, "lowest_mixture_of_other_formulas": [{"formula": "Ca3MoO6", "space_group": "R-3", "share_of_atoms": 0.5, "formation_energy_eV_per_atom": -2.941, "structure_is_from": "Alexandria"}, {"formula": "CaMoO4", "space_group": "I4_1/a", "share_of_atoms": 0.3, "formation_energy_eV_per_atom": -2.755, "structure_is_from": "the Materials Project"}, {"formula": "ZnO", "space_group": "P6_3mc", "share_of_atoms": 0.2, "formation_energy_eV_per_atom": -1.636, "structure_is_from": "the Materials Project"}], "energy_above_that_mixture_meV_per_atom": 56}, "notes_on_the_results": {"notes": ["Through its 12 O, Ca1 shares faces with 6 Ca, 4 Zn and 4 Mo, and corners with 12 Ca. Through its 9 O, Ca2 shares faces with 6 Ca, 1 Zn and 1 Mo, edges with 3 Zn and 3 Mo, and corners with 6 Ca. Through its 6 O, Zn shares faces with 5 Ca, edges with 3 Ca, and corners with 6 Mo. Through its 6 O, Mo shares faces with 5 Ca, edges with 3 Ca, and corners with 6 Zn.", "No moments survive from a start with parallel spins.", "The band gap is direct, at the zone-boundary point k = (0.5, 0, 0.5). The conduction bands are as low at the zone-boundary point k = (0, 0.5, 1), to within 0.01 eV. Here k is in the reciprocal axes of the conventional cell."]}, "run_times": {"relaxation_and_ground_state": ["The learned potential PET-MAD, first guess at the structure, which DFT may not use (10 atoms): 12 s on 4 vCPUs (AMD EPYC).", "r²SCAN single point, 2 runs (10 atoms): 14 s (7×7×7 k-mesh) and 29 s (98 k-points, spin-polarised) on 4 vCPUs.", "r²SCAN relaxation (10 atoms, 98 k-points, 7 steps): 22 s on 4 vCPUs (Intel Xeon).", "r²SCAN single point with band energies, 3 runs (10 atoms, 4×4×4 k-mesh): from 11 s (bands at 52 k-points) to 18 s (bands at 7 k-points) on 4 vCPUs, summing to 43 s.", "Together these used 8.0 vCPU-minutes."]}}